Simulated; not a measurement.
{"formula": "BaSm2Ti4O12", "space_group": "Pm", "property": "relaxed structure and ground state", "method": {"name": "LDA", "program": "our DFT code", "in_general": "The crystal is relaxed with density functional theory in our DFT code, a plane-wave PAW code, using LDA, the local density approximation, with spin. DFT starts from a learned potential's guess (PET-MAD or PET-OMat) where that lies near the starting structure, and from the starting structure too where the guess goes far. A few collinear magnetic orders are tried wherever a moment survives, and the relaxation keeps the starting symmetry unless such an order lowers it. All this is at 0 K, for perfectly ordered crystals, without zero-point energy, spin–orbit coupling, a Hubbard U or long-range dispersion forces.", "caveats": ["Sm's empty 4f level may really lie below the conduction band, and narrow the gap.", "Holding 4f in the core can leave false steps in formation energy against La and Lu, which keep it in the valence. We haven't measured them in LDA. A frozen 4f shell overstates the lanthanides' contraction. In our r²SCAN tests against measured cells, insulators' volumes were typically 2% too large with Pr or Nd and 1 to 2% too small with Dy to Tm, against 0.5% too large with Y, La or Lu.", "Its PAW files were made for PBE, and in tests two programs' LDA formation energies typically differed by 0.01 eV per atom, and by 0.02 in oxides.", "The real crystal is orthorhombic, with some Ba and some vacancies on the Sm sites at random. This is an ordered model of it.", "Our PAW files hold the 4f electrons of Sm in the core, as those of a trivalent ion, so its 4f moments and levels are left out unless a method treats that shell by name."]}, "notes": ["Sm is calculated as trivalent, with its 4f electrons held in the core, so their moment and levels are left out. Its PAW file is pslibrary's, regenerated by Quantum ESPRESSO 7.5's atomic code with an added f projector that was set by agreement with VASP.", "Holding 4f in the core can leave false steps in formation energy against La and Lu, which keep it in the valence. We haven't measured them in LDA. A frozen 4f shell overstates the lanthanides' contraction. In our r²SCAN tests against measured cells, insulators' volumes were typically 2% too large with Pr or Nd and 1 to 2% too small with Dy to Tm, against 0.5% too large with Y, La or Lu. Sm's empty 4f level may really lie below the conduction band, and narrow the gap."], "structure": {"cell": {"a": 12.037, "b": 7.52, "c": 22.037, "beta": 90.33}, "sites": [["Ba", "1a", 0.0006, 0, -0.0016], ["Ba", "1a", 0.1053, 0, 0.2679], ["Ba", "1a", 0.2973, 0, 0.6434], ["Ba", "1a", 0.6166, 0, 0.1519], ["Ba", "1a", 0.8013, 0, 0.7598], ["Ba", "1b", 0.1174, 0.5, 0.2537], ["Ba", "1b", 0.3014, 0.5, 0.6324], ["Ba", "1b", 0.6005, 0.5, 0.1356], ["Ba", "1b", 0.7967, 0.5, 0.7487], ["Sm", "1a", 0.1134, 0, 0.8253], ["Sm", "1a", 0.2024, 0, 0.4538], ["Sm", "1a", 0.3024, 0, 0.0724], ["Sm", "1a", 0.4018, 0, 0.9052], ["Sm", "1a", 0.5112, 0, 0.4043], ["Sm", "1a", 0.5975, 0, 0.5691], ["Sm", "1a", 0.7086, 0, 0.956], ["Sm", "1a", 0.7887, 0, 0.3236], ["Sm", "1a", 0.8993, 0, 0.4988], ["Sm", "1b", 0.0097, 0.5, 0.9945], ["Sm", "1b", 0.0981, 0.5, 0.8259], ["Sm", "1b", 0.2095, 0.5, 0.4406], ["Sm", "1b", 0.2899, 0.5, 0.0743], ["Sm", "1b", 0.4064, 0.5, 0.8947], ["Sm", "1b", 0.6105, 0.5, 0.5704], ["Sm", "1b", 0.7059, 0.5, 0.9423], ["Sm", "1b", 0.7984, 0.5, 0.3256], ["Sm", "1b", 0.8986, 0.5, 0.4898], ["Ti", "2c", 0.0025, 0.2496, 0.3843], ["Ti", "2c", 0.0383, 0.2493, 0.7093], ["Ti", "2c", 0.0866, 0.2512, 0.1161], ["Ti", "2c", 0.1024, 0.2542, 0.5549], ["Ti", "2c", 0.2053, 0.2494, 0.946], ["Ti", "2c", 0.3088, 0.2489, 0.3418], ["Ti", "2c", 0.3162, 0.2461, 0.7834], ["Ti", "2c", 0.3649, 0.2488, 0.1883], ["Ti", "2c", 0.4024, 0.2553, 0.5115], ["Ti", "2c", 0.5052, 0.2514, 0.0124], ["Ti", "2c", 0.5383, 0.25, 0.685], ["Ti", "2c", 0.5833, 0.2534, 0.2873], ["Ti", "2c", 0.6031, 0.2444, 0.8396], ["Ti", "2c", 0.6952, 0.2599, 0.4486], ["Ti", "2c", 0.8033, 0.2556, 0.0599], ["Ti", "2c", 0.8162, 0.2542, 0.6104], ["Ti", "2c", 0.866, 0.2517, 0.2135], ["Ti", "2c", 0.9013, 0.2503, 0.8813], ["O", "1a", 0.031, 0, 0.3993], ["O", "1a", 0.0381, 0, 0.7282], ["O", "1a", 0.1041, 0, 0.0973], ["O", "1a", 0.0755, 0, 0.5383], ["O", "1a", 0.2293, 0, 0.9697], ["O", "1a", 0.2677, 0, 0.3502], ["O", "1a", 0.2919, 0, 0.7704], ["O", "1a", 0.3916, 0, 0.1679], ["O", "1a", 0.4365, 0, 0.5019], ["O", "1a", 0.461, 0, 1.0066], ["O", "1a", 0.5155, 0, 0.6722], ["O", "1a", 0.6155, 0, 0.2732], ["O", "1a", 0.6393, 0, 0.8441], ["O", "1a", 0.683, 0, 0.4715], ["O", "1a", 0.815, 0, 0.0516], ["O", "1a", 0.8004, 0, 0.588], ["O", "1a", 0.86, 0, 0.2231], ["O", "1a", 0.8708, 0, 0.8878], ["O", "1b", 0.0177, 0.5, 0.7234], ["O", "1b", 0.1149, 0.5, 0.1241], ["O", "1b", 0.1344, 0.5, 0.5527], ["O", "1b", 0.1893, 0.5, 0.9236], ["O", "1b", 0.3143, 0.5, 0.3473], ["O", "1b", 0.3018, 0.5, 0.8074], ["O", "1b", 0.3605, 0.5, 0.1735], ["O", "1b", 0.3642, 0.5, 0.5112], ["O", "1b", 0.5357, 0.5, -0.0036], ["O", "1b", 0.5399, 0.5, 0.6687], ["O", "1b", 0.6019, 0.5, 0.3027], ["O", "1b", 0.5801, 0.5, 0.8563], ["O", "1b", 0.7307, 0.5, 0.4264], ["O", "1b", 0.7667, 0.5, 0.0481], ["O", "1b", 0.7897, 0.5, 0.6247], ["O", "1b", 0.8941, 0.5, 0.2303], ["O", "1b", 0.9392, 0.5, 0.8949], ["O", "1b", 0.9596, 0.5, 0.3889], ["O", "2c", 0.0221, 0.2301, 0.1894], ["O", "2c", 0.0554, 0.2153, 0.9138], ["O", "2c", 0.0731, 0.2875, 0.4673], ["O", "2c", 0.123, 0.244, 0.6419], ["O", "2c", 0.1445, 0.2949, 0.3555], ["O", "2c", 0.155, 0.3042, 0.0248], ["O", "2c", 0.159, 0.2675, 0.7669], ["O", "2c", 0.2452, 0.2353, 0.1304], ["O", "2c", 0.2536, 0.1847, 0.8679], ["O", "2c", 0.2537, 0.1951, 0.5406], ["O", "2c", 0.2787, 0.2403, 0.2544], ["O", "2c", 0.3248, 0.2342, 0.4305], ["O", "2c", 0.3602, 0.2912, 0.9672], ["O", "2c", 0.3847, 0.2736, 0.7104], ["O", "2c", 0.438, 0.2775, 0.0854], ["O", "2c", 0.4462, 0.2263, 0.8337], ["O", "2c", 0.4564, 0.1994, 0.3312], ["O", "2c", 0.4606, 0.2556, 0.5895], ["O", "2c", 0.5182, 0.27, 0.2108], ["O", "2c", 0.5492, 0.2883, 0.4779], ["O", "2c", 0.5762, 0.2142, 0.9286], ["O", "2c", 0.6239, 0.2527, 0.754], ["O", "2c", 0.6472, 0.2026, 0.0415], ["O", "2c", 0.6564, 0.1914, 0.3699], ["O", "2c", 0.6592, 0.2305, 0.63], ["O", "2c", 0.7428, 0.2677, 0.2653], ["O", "2c", 0.7484, 0.3138, 0.5276], ["O", "2c", 0.7556, 0.3068, 0.8559], ["O", "2c", 0.7801, 0.2632, 0.1442], ["O", "2c", 0.8326, 0.2654, 0.9679], ["O", "2c", 0.8565, 0.2112, 0.4277], ["O", "2c", 0.8853, 0.2278, 0.6844], ["O", "2c", 0.9356, 0.2246, 0.3095], ["O", "2c", 0.9435, 0.2745, 0.5615], ["O", "2c", 0.9584, 0.2905, 0.0669], ["O", "2c", 0.9577, 0.2481, 0.805]], "relaxed_in": "LDA", "starting_structure": "a guess, made by putting Sm into the structure of BaNd2Ti4O12 from the Crystallography Open Database", "before_relaxation": {"space_group": "Pm", "cell": {"a": 12.166, "b": 7.673, "c": 22.281, "beta": 90}, "sites": [["Ba", "1a", 0, 0, 0], ["Ba", "1a", 0.108, 0, 0.2588], ["Ba", "1a", 0.291, 0, 0.6445], ["Ba", "1a", 0.615, 0, 0.1445], ["Ba", "1a", 0.798, 0, 0.7588], ["Ba", "1b", 0.115, 0.5, 0.2521], ["Ba", "1b", 0.298, 0.5, 0.6378], ["Ba", "1b", 0.608, 0.5, 0.1378], ["Ba", "1b", 0.791, 0.5, 0.7521], ["Sm", "1a", 0.11, 0, 0.8262], ["Sm", "1a", 0.201, 0, 0.4522], ["Sm", "1a", 0.297, 0, 0.0684], ["Sm", "1a", 0.402, 0, 0.901], ["Sm", "1a", 0.504, 0, 0.401], ["Sm", "1a", 0.609, 0, 0.5684], ["Sm", "1a", 0.705, 0, 0.9522], ["Sm", "1a", 0.796, 0, 0.3262], ["Sm", "1a", 0.906, 0, 0.5], ["Sm", "1b", 0.004, 0.5, 0.9956], ["Sm", "1b", 0.109, 0.5, 0.8282], ["Sm", "1b", 0.205, 0.5, 0.4444], ["Sm", "1b", 0.296, 0.5, 0.0704], ["Sm", "1b", 0.406, 0.5, 0.8966], ["Sm", "1b", 0.61, 0.5, 0.5704], ["Sm", "1b", 0.701, 0.5, 0.9444], ["Sm", "1b", 0.797, 0.5, 0.3282], ["Sm", "1b", 0.902, 0.5, 0.4956], ["Ti", "2c", 0.004, 0.265, 0.3826], ["Ti", "2c", 0.0379, 0.252, 0.7091], ["Ti", "2c", 0.088, 0.263, 0.1119], ["Ti", "2c", 0.103, 0.259, 0.5574], ["Ti", "2c", 0.203, 0.25, 0.9483], ["Ti", "2c", 0.303, 0.241, 0.3392], ["Ti", "2c", 0.318, 0.237, 0.7847], ["Ti", "2c", 0.3681, 0.248, 0.1875], ["Ti", "2c", 0.402, 0.235, 0.514], ["Ti", "2c", 0.504, 0.235, 0.014], ["Ti", "2c", 0.5379, 0.248, 0.6875], ["Ti", "2c", 0.588, 0.237, 0.2847], ["Ti", "2c", 0.603, 0.241, 0.8392], ["Ti", "2c", 0.703, 0.25, 0.4483], ["Ti", "2c", 0.803, 0.259, 0.0574], ["Ti", "2c", 0.818, 0.263, 0.6119], ["Ti", "2c", 0.8681, 0.252, 0.2091], ["Ti", "2c", 0.902, 0.265, 0.8826], ["O", "1a", 0.03, 0, 0.3713], ["O", "1a", 0.047, 0, 0.7303], ["O", "1a", 0.079, 0, 0.1013], ["O", "1a", 0.104, 0, 0.5483], ["O", "1a", 0.225, 0, 0.9703], ["O", "1a", 0.272, 0, 0.3413], ["O", "1a", 0.287, 0, 0.7773], ["O", "1a", 0.402, 0, 0.1603], ["O", "1a", 0.421, 0, 0.4913], ["O", "1a", 0.485, 0, 0.9913], ["O", "1a", 0.504, 0, 0.6603], ["O", "1a", 0.619, 0, 0.2773], ["O", "1a", 0.634, 0, 0.8413], ["O", "1a", 0.681, 0, 0.4703], ["O", "1a", 0.802, 0, 0.0483], ["O", "1a", 0.827, 0, 0.6013], ["O", "1a", 0.859, 0, 0.2303], ["O", "1a", 0.876, 0, 0.8713], ["O", "1b", 0.004, 0.5, 0.7363], ["O", "1b", 0.119, 0.5, 0.1193], ["O", "1b", 0.134, 0.5, 0.5553], ["O", "1b", 0.181, 0.5, 0.9263], ["O", "1b", 0.302, 0.5, 0.3483], ["O", "1b", 0.327, 0.5, 0.7953], ["O", "1b", 0.359, 0.5, 0.1663], ["O", "1b", 0.376, 0.5, 0.5253], ["O", "1b", 0.53, 0.5, 0.0253], ["O", "1b", 0.547, 0.5, 0.6663], ["O", "1b", 0.579, 0.5, 0.2953], ["O", "1b", 0.604, 0.5, 0.8483], ["O", "1b", 0.725, 0.5, 0.4263], ["O", "1b", 0.772, 0.5, 0.0553], ["O", "1b", 0.787, 0.5, 0.6193], ["O", "1b", 0.902, 0.5, 0.2363], ["O", "1b", 0.921, 0.5, 0.9053], ["O", "1b", 0.985, 0.5, 0.4053], ["O", "2c", 0.032, 0.237, 0.1903], ["O", "2c", 0.055, 0.214, 0.9223], ["O", "2c", 0.072, 0.252, 0.4703], ["O", "2c", 0.119, 0.214, 0.6493], ["O", "2c", 0.145, 0.28, 0.3553], ["O", "2c", 0.146, 0.32, 0.0213], ["O", "2c", 0.163, 0.287, 0.7653], ["O", "2c", 0.243, 0.213, 0.1313], ["O", "2c", 0.26, 0.18, 0.8753], ["O", "2c", 0.261, 0.22, 0.5413], ["O", "2c", 0.287, 0.286, 0.2473], ["O", "2c", 0.334, 0.248, 0.4263], ["O", "2c", 0.351, 0.286, 0.9743], ["O", "2c", 0.374, 0.263, 0.7063], ["O", "2c", 0.439, 0.249, 0.0873], ["O", "2c", 0.452, 0.244, 0.8263], ["O", "2c", 0.454, 0.244, 0.3263], ["O", "2c", 0.467, 0.249, 0.5873], ["O", "2c", 0.532, 0.263, 0.2063], ["O", "2c", 0.555, 0.286, 0.4743], ["O", "2c", 0.572, 0.248, 0.9263], ["O", "2c", 0.619, 0.286, 0.7473], ["O", "2c", 0.645, 0.22, 0.0413], ["O", "2c", 0.646, 0.18, 0.3753], ["O", "2c", 0.663, 0.213, 0.6313], ["O", "2c", 0.743, 0.287, 0.2653], ["O", "2c", 0.76, 0.32, 0.5213], ["O", "2c", 0.761, 0.28, 0.8553], ["O", "2c", 0.787, 0.214, 0.1493], ["O", "2c", 0.834, 0.252, 0.9703], ["O", "2c", 0.851, 0.214, 0.4223], ["O", "2c", 0.874, 0.237, 0.6903], ["O", "2c", 0.939, 0.251, 0.3093], ["O", "2c", 0.952, 0.256, 0.5703], ["O", "2c", 0.954, 0.256, 0.0703], ["O", "2c", 0.967, 0.251, 0.8093]]}}, "values": {"volume_Å3_per_atom": 11.66, "density_g_per_cm3": 6.16, "formation_energy_eV_per_atom": -3.587, "band_gap_eV": 2.29, "least_direct_gap_eV": 2.29, "magnetic_order_without_4f_moments": "none"}, "notes_on_the_results": {"notes": ["Relaxed BaSm₂Ti₄O₁₂: space group Pm, 171 atoms in the primitive cell, 11.66 Å³ per atom, 6.16 g/cm³", "Neighbours: Ba1 has 12 O at 2.50 to 3.00 Å [distorted BaO₁₂ cuboctahedron]. Ba2 and Ba7 have 11 O at 2.62 to 3.11 Å. Ba3 and Ba9 have 10 O at 2.70 to 3.00 Å [2 more O at 3.52 to 3.55 Å]. Ba4 has 12 O (8 at 2.67 to 2.89 and 4 at 3.26 to 3.33 Å) [2 more O at 3.55 Å]. Ba5, Ba6 and Ba8 have 11 O at 2.59 to 3.26 Å [more O from 3.43 Å]. Sm1, Sm4, Sm15 and Sm18 have 10 O at 2.32 to 2.69 Å [more O from 3.15 Å]. Sm2, Sm7, Sm12 and Sm16 have 9 O at 2.34 to 2.68 Å [more O from 3.00 Å]. Sm3, Sm9, Sm14 and Sm17 have 8 O at 2.26 to 2.72 Å [more O from 3.05 Å]. Sm5 has 10 O at 2.30 to 2.91 Å [2 more O at 3.16 Å]. Sm6 and Sm11 have 10 O (8 at 2.30 to 2.58 and 2 at 2.93 to 3.01 Å) [2 more O at 3.12 to 3.16 Å]. Sm8 and Sm13 have 10 O (8 at 2.34 to 2.47 and 2 at 2.90 to 2.96 Å) [more O from 3.35 Å]. Sm10 has 10 O (5 at 2.33 to 2.38 and 5 at 2.68 to 2.84 Å) [2 more O at 3.12 to 3.16 Å]. Ti1, Ti4 to Ti7, Ti9, Ti10, Ti12 to Ti16 and Ti18 have 6 O at 1.82 to 2.09 Å [TiO₆ octahedron, uneven bonds, angles 76 to 106°]. Ti2, Ti3, Ti11 and Ti17 have 6 O (5 at 1.80 to 1.96 and 1 at 2.21 to 2.33 Å) [TiO₆ octahedron, uneven bonds, angles 74 to 108°]. Ti8 has 6 O (5 at 1.79 to 1.95 and 1 at 2.45 Å) [TiO₆ octahedron, uneven bonds, angles 70 to 111°]. O1 and O27 have 2 Ti at 1.94 Å (150 to 152° apart), 2 Sm (1 at 2.38 and 1 at 2.71 to 2.72 Å) and 1 Ba at 3.04 to 3.16 Å. O2, O6 to O8, O11, O12, O19, O20, O26, O28, O32 to O34 and O71 have 2 Ti at 1.89 to 1.97 Å (145 to 158° apart), 1 Sm at 2.32 to 2.48 Å and 1 Ba at 2.66 to 2.98 Å. O3, O13, O15 and O21 have 2 Ti at 1.89 to 1.95 Å (152 to 166° apart), 1 Sm at 2.45 to 2.64 Å and 1 Ba at 2.50 to 2.70 Å. O4, O9, O10, O16, O24, O30, O31, O35, O36, O43 to O45, O52, O60 to O63 and O70 have 2 Ti at 1.87 to 2.07 Å (Ti–O–Ti 140 to 156°) and 2 Sm at 2.26 to 2.54 Å. O5 has 2 Ti at 1.97 Å (145° apart), 2 Sm at 2.42 and 2.52 Å and 1 Ba at 2.83 Å. O14 and O22 have 2 Ti at 1.96 to 2.02 Å (149 to 150° apart) and 3 Sm at 2.39 to 2.69 Å. O17 and O59 have 2 Ti at 1.86 to 1.96 Å (155 to 166° apart), 1 Sm at 2.38 to 2.54 Å and 2 Ba at 2.89 to 3.32 Å. O18 and O41 have 2 Ti at 1.86 to 2.03 Å (156 to 157° apart), 1 Sm at 2.47 to 2.55 Å and 2 Ba at 2.74 to 2.98 Å. O23 and O25 have 2 Ti at 1.89 to 1.92 Å (160 to 172° apart), 1 Sm at 2.34 to 2.42 Å and 1 Ba at 3.01 to 3.13 Å. O29 and O53 have 2 Ti at 1.83 to 1.90 Å (145 to 155° apart) and 1 Sm at 2.30 to 2.41 Å. O37, O40, O47, O50, O55, O58, O65 and O68 have 2 Ti at 1.79 to 1.96 Å (129 to 138° apart) and 2 Ba at 2.59 to 2.89 Å. O38 has 2 Ti at 1.95 and 2.00 Å (165° apart), 1 Ba at 2.56 Å and 3 Sm (1 at 2.63, 1 at 2.84 and 1 at 2.93 Å). O39, O57 and O67 have 2 Ti at 1.98 to 2.06 Å (156 to 159° apart) and 3 Sm (1 at 2.29 to 2.37 and 2 at 2.61 to 2.90 Å). O42 has 2 Ti at 1.89 and 2.21 Å, 2 Sm at 2.38 and 2.44 Å and 1 Ba at 3.00 Å. O46 and O64 have 2 Ti at 1.89 to 1.96 Å (151 to 152° apart), 1 Sm at 2.47 to 2.49 Å and 2 Ba (1 at 2.75 to 2.82 and 1 at 3.11 to 3.18 Å). O48 has 2 Ti at 1.96 and 2.02 Å (157° apart) and 3 Sm (1 at 2.36, 1 at 2.44 and 1 at 2.91 Å). O49 has 2 Ti at 1.94 and 2.03 Å (156° apart) and 3 Sm (1 at 2.31, 1 at 2.63 and 1 at 2.96 Å). O51 and O69 have 2 Ti (1 at 1.82 to 1.84 and 1 at 2.28 to 2.45 Å), 2 Sm at 2.46 to 2.67 Å and 2 Ba (1 at 2.80 to 2.81 and 1 at 3.26 to 3.33 Å). O54 and O72 have 2 Ti (1 at 1.82 to 1.85 and 1 at 2.30 to 2.33 Å) (177 to 178° apart), 2 Sm at 2.57 to 2.68 Å and 2 Ba at 2.82 to 3.00 Å. O56 has 2 Ti at 1.89 and 1.94 Å (166° apart) and 3 Sm (1 at 2.69, 1 at 2.74 and 1 at 3.01 Å). O66 has 2 Ti at 2.06 and 2.09 Å (166° apart), 3 Sm (1 at 2.40, 1 at 2.50 and 1 at 2.83 Å) and 1 Ba at 2.92 Å. The shortest Sm–Ti distance is 3.11 Å, Ba–Ti 3.31 Å, Ti–Ti 3.40 Å, Ba–Sm 3.63 Å, Sm–Sm 3.75 Å and Ba–Ba 3.77 Å.", "DFT ends in this structure both from the starting structure and from a learned potential's guess.", "Formation energy: −3.587 eV per atom, from bcc Ba (space group Im-3m), rhombohedral Sm (space group R-3m), ω-Ti (space group P6/mmm; LDA puts this form 24 meV per atom lower than hcp Ti) and O₂ molecules.", "Magnetism: no moments survive from a start with parallel spins. Sm's 4f moment is left out, since its 4f electrons are held in the core.", "Band gap (LDA): 2.29 eV, direct, at Γ."]}, "run_times": {"this_calculation": ["The learned potential PET-OMat, first guess at the structure, which DFT may not use (171 atoms): 76 s on 4 vCPUs (AMD EPYC).", "Our DFT code, LDA single point, 3 runs (171 atoms): from 12 min to 24 min (both of those: 6 k-points, spin-polarised) on 16 vCPUs (Intel Xeon), summing to 49 min.", "Our DFT code, LDA single point (171 atoms, 6 k-points, spin-polarised): 1.7 h on 32 vCPUs (Intel Xeon).", "Our DFT code, LDA relaxation, 3 runs (171 atoms): from 49 min (6 k-points, 13 steps) to 3.8 h (8 k-points, spin-polarised, 11 steps) on 16 vCPUs (Intel Xeon), summing to 6.3 h.", "Our DFT code, LDA single point with band energies, 2 runs (171 atoms, 6 k-points): 8.2 min (bands at 11 k-points) and 71 min (bands at 42 k-points) on 16 vCPUs.", "Together these used 191 vCPU-hours."]}}